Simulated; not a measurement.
{"formula": "Sm2CoMnO6", "space_group": "P2_1/c", "property": "dielectric response", "method": {"name": "r²SCAN+U (U = 2.3 eV on Co and 1.7 eV on Mn) finite displacements for the vibrations and the Born charges, by forces and Berry phases, and HSE06 perturbation theory for the electronic permittivity, at 0 K, in its magnetic order", "program": "our DFT code", "known_error": "In our tests of this method on magnetic insulators in which HSE06 gave a value, most of them with a U, the electronic permittivity was typically 5% from the measured one (12 crystals, whose mean errors reached 10%), and the static one typically 7% (15, many measured at room temperature, whose mean errors reached 21%), but no tested crystal had 4f in the core."}, "notes": ["The indices and the reflectance, at normal incidence, hold well below the gap and above the vibrations, and the polarisability is by Clausius and Mossotti's relation. A single permittivity is a mean over directions, and the single index and the reflectance follow from the mean electronic permittivity. The principal indices are listed lowest first, and the birefringence is their spread.", "Tensors have x along a and y in the plane of a and b, and a Born tensor is that of the atom at its site's listed position, with a row for each direction of the field. An element's sites are numbered in the structure's order.", "The listed frequencies are harmonic, at Γ and transverse, with each degenerate set given once. Stability away from Γ wasn't calculated.", "The remaining notes are on the crystal's structure and ground state.", "Sm is calculated as trivalent, with its 4f electrons held in the core, so their moment and levels are left out. Its PAW file is pslibrary's, regenerated with an added f projector that was set by agreement with VASP.", "Sm's empty 4f level may really lie below the conduction band, and narrow the gap.", "In our tests on oxides, the gap in r²SCAN with a U missed measured ones by 0.5 eV on average, and was about as often too wide as too narrow.", "r²SCAN+U can choose the wrong magnetic order, or give one to a crystal that really has none."], "caution": "Some of these results are doubtful; see the notes after them.", "values": {"static_permittivity": 17.7, "electronic_permittivity": 5.66, "ionic_permittivity": 12.0, "refractive_index": 2.38, "principal_refractive_indices": [2.358, 2.378, 2.399], "birefringence": 0.041, "reflectance_below_the_gap": 0.166, "electronic_polarisability_Å3_per_formula_unit": 16.5, "static_permittivity_tensor": [[18.5, 0, 0], [0, 17.5, 0], [0, 0, 17.1]], "electronic_permittivity_tensor": [[5.64, 0, 0.04], [0, 5.76, 0], [0.04, 0, 5.58]], "born_charges_e": [{"site": "Sm", "mean": 4.06, "tensor": [[4.21, 0.25, 0.22], [0.22, 4.11, 0.07], [-0.14, 0.32, 3.86]]}, {"site": "Co", "mean": 2.51, "tensor": [[2.36, 0.12, -0.04], [0.02, 2.66, -0.06], [0.11, -0.08, 2.5]]}, {"site": "Mn", "mean": 3.98, "tensor": [[3.91, 0.38, 0.44], [-0.09, 4.02, -0.13], [-0.3, -0.12, 4.02]]}, {"site": "O1", "mean": -2.43, "tensor": [[-2.87, 0.45, -0.22], [0.69, -2.42, 0.21], [-0.13, -0.06, -2.0]]}, {"site": "O2", "mean": -2.44, "tensor": [[-2.24, -0.72, -0.47], [-0.47, -3.13, -0.57], [-0.25, -0.35, -1.95]]}, {"site": "O3", "mean": -2.43, "tensor": [[-2.22, 0.27, 0.27], [0.32, -1.89, 0.19], [0.62, 0.24, -3.17]]}], "infrared_active_frequencies_cm-1": [91, 122, 132, 174, 175, 176, 183, 192, 210, 264, 269, 272, 274, 285, 285, 317, 348, 350, 364, 393, 405, 416, 428, 445, 466, 490, 497, 523, 534, 546, 555, 565, 583], "permittivity_that_each_adds": [0.0, 0.08, 0.01, 0.43, 0.01, 1.66, 1.09, 0.29, 0.46, 0.91, 1.18, 0.04, 0.25, 0.67, 0.88, 0.03, 0.0, 0.01, 0.06, 0.05, 0.08, 0.67, 0.81, 0.91, 0.27, 0.04, 0.07, 0.0, 0.3, 0.06, 0.27, 0.43, 0.01], "other_optical_frequencies_cm-1": [106, 107, 140, 143, 160, 163, 237, 249, 277, 289, 320, 335, 388, 407, 441, 463, 466, 482, 490, 495, 526, 587, 615, 625], "highest_polar_longitudinal_frequency_cm-1": 678}, "structure": {"cell": {"a": 5.343, "b": 5.582, "c": 9.304, "beta": 124.99}, "sites": [["Sm", "4e", 0.2339, 0.0622, 0.7495], ["Co", "2a", 0, 0, 0], ["Mn", "2d", 0.5, 0, 0.5], ["O", "4e", 0.1655, 0.1932, 0.4539], ["O", "4e", 0.2601, 0.7146, 0.4497], ["O", "4e", 0.3516, 0.0264, 0.2591]], "relaxed_in": "r²SCAN+U (U = 2.3 eV on Co and 1.7 eV on Mn)", "starting_structure": "a calculated one from the Materials Project"}, "ground_state": {"method": "r²SCAN+U", "program": "our DFT code", "energy_above_hull_meV_per_atom": 0, "magnetic_order_without_4f_moments": "ferromagnetic"}, "notes_on_the_results": {"notes": ["Perturbation theory here doesn't take r²SCAN with spin, so the electronic permittivity is HSE06's, on the same structure. The field's k-mesh was a little too coarse. So HSE06's response is corrected by half of the change that PBEsol+U shows from that mesh to a converged one, since HSE06's electronic permittivity changed by about that share in our tests. Uncorrected, the mean electronic permittivity is 5.56.", "Of the 12.0 that the ions add to the mean permittivity, 1.66 comes from the vibration at 176 cm⁻¹ (kinetic energy 35% Sm, 26% Co, 24% O and 14% Mn), 1.18 from that at 269 cm⁻¹ (57% Co and 33% O) and 1.09 from that at 183 cm⁻¹ (33% O, 30% Co, 21% Sm and 16% Mn). The lowest vibration that adds 0.1 or more is at 174 cm⁻¹ (50% Co, 22% Sm, 17% Mn and 11% O), and adds 0.43. The polar vibrations' mean frequency, weighted by what each adds and taken over inverse squares, is 250 cm⁻¹.", "The lowest optical vibration's kinetic energy is 88% Sm, and the highest one's 100% O.", "The structure's symmetry forbids piezoelectricity.", "For comparison, the crystal was relaxed again and calculated wholly in PBEsol, with a U of 3.32 eV on Co and 3.9 eV on Mn. Its volume there is 1.3% smaller. Its gap on the k-mesh is then 1.21 eV. That gives a mean electronic permittivity of 7.95 and a static one of 19.8, with the lowest vibration at 90 cm⁻¹. That relaxation, and any run in PBEsol with phonons or Berry phases, count in this record's times, but not in its values."]}, "run_times": {"this_property": ["Our DFT code, r²SCAN+U finite-difference Γ-point phonons with their ground state (20 atoms, 72 k-points, spin-polarised): 29 min on 16 vCPUs (AMD EPYC).", "Our DFT code, r²SCAN+U single point with Berry-phase polarisation, 31 runs (20 atoms, 144 k-points, spin-polarised): 30 to 72 s each on 16 vCPUs (AMD EPYC), summing to 28 min.", "Our DFT code, HSE06 single point (20 atoms, 24 k-points, spin-polarised): 4.3 min on 16 vCPUs (AMD EPYC).", "Our DFT code, HSE06 DFPT permittivity and Born charges with their ground state (20 atoms, 24 k-points, spin-polarised): 28 min on 32 vCPUs (AMD EPYC).", "Our DFT code, PBEsol+U single point, 7 runs (20 atoms, spin-polarised): from 11 s (24 k-points, light settings) to 3.2 min (200 k-points) on 4 vCPUs, summing to 6.2 min.", "Our DFT code, PBEsol+U single point (20 atoms, 180 k-points, spin-polarised): 27 s on 16 vCPUs (AMD EPYC).", "Our DFT code, PBEsol+U search for the lowest filling of the orbitals, 3 runs (20 atoms, 12 k-points, spin-polarised, light settings): 10 s to 2.9 min each on 4 vCPUs, summing to 3.3 min.", "Our DFT code, PBEsol+U single point with band energies, 3 runs (20 atoms, 180 k-points, spin-polarised): from 29 s (bands at 15 k-points) to 35 s (bands at 98 k-points) on 16 vCPUs (AMD EPYC), summing to 98 s.", "Our DFT code, PBEsol+U single point with band energies (20 atoms, 200 k-points, bands at 97 k-points, spin-polarised): 8 s on one H100 GPU.", "Our DFT code, PBEsol+U single point with band energies, 2 runs (20 atoms, 200 k-points, spin-polarised): 52 s (bands at 30 k-points) and 90 s (bands at 65 k-points) on 4 vCPUs (AMD EPYC 9R45).", "Our DFT code, PBEsol+U DFPT permittivity and Born charges with their ground state (20 atoms, 24 k-points, spin-polarised): 96 s on 16 vCPUs (AMD EPYC).", "Our DFT code, PBEsol+U DFPT permittivity and Born charges with their ground state (20 atoms, 72 k-points, 800-point k-mesh for the field's response in a reduced basis, spin-polarised): 9.2 min on 32 vCPUs (AMD EPYC).", "Our DFT code, PBEsol+U relaxation (20 atoms, 36 k-points, spin-polarised, 7 steps): 2.9 min on 4 vCPUs (Intel Xeon Platinum 8488C).", "Our DFT code, PBEsol+U DFPT Γ-point phonons, permittivity and Born charges with their ground state (20 atoms, 96 k-points, 800-point k-mesh for the field's response in a reduced basis, spin-polarised): 20 min on 32 vCPUs (AMD EPYC).", "Together these used 49 vCPU-hours and 8 s of an H100."]}}